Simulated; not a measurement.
{"formula": "ZrSnTe4", "space_group": "Cmc2_1", "property": "band gap", "method": {"name": "HSE06, without phonons or spin–orbit coupling, but for the values that name the coupling", "program": "dft"}, "notes": ["The change that spin–orbit coupling makes to the gap is from HSE06 made self-consistent with it.", "In our tests on 16 gaps under 4 eV, HSE06 with the coupling was 0.2 eV narrower than measured on average, and it can be 1 eV narrower in an ionic crystal.", "Coordinates of k are in the reciprocal axes of the conventional cell."], "structure": {"cell": {"a": 4.075, "b": 16.439, "c": 11.46}, "sites": [["Zr", "4a", 0, 0.1497, 0], ["Sn", "4a", 0, 0.2754, 0.1899], ["Te", "4a", 0, 0.1099, 0.7364], ["Te", "4a", 0, 0.2256, 0.4306], ["Te", "4a", 0, 0.4, 0.6811], ["Te", "4a", 0, 0.4821, 0.4737]], "relaxed_in": "r²SCAN+rVV10", "starting_structure": "a calculated one, made by putting other elements into a structure from the Materials Project or the Crystallography Open Database and relaxing it with the learned potential PET-OMat"}, "values": {"band_gap_eV": 0.62, "gap_type": "indirect", "valence_top_at": "zone-boundary point k = (0, 1, 0)", "conduction_bottom_at": "zone-boundary point k = (0, 0, 0.5)", "least_direct_gap_eV": 0.7, "least_direct_gap_at": "zone-boundary point k = (0, 1, 0)", "band_gap_with_spin_orbit_eV": 0.5, "least_direct_gap_with_spin_orbit_eV": 0.6}, "ground_state": {"method": "r²SCAN+rVV10", "program": "dft", "energy_above_hull_meV_per_atom": 5, "band_gap_eV": 0.35, "band_gap_with_spin_orbit_eV": 0.25, "magnetic_order": "none"}, "notes_on_the_results": {"notes": ["The coupling changes the ground state's gap, and its direct gaps on average, by so little that the bands are taken not to be inverted by it."], "on_the_method": {"known_error": "In our tests on 27 semiconductors to which it gave under 1 eV, HSE06 missed the measured gap by 0.2 eV on average."}}, "run_times": {"this_property": ["HSE06 single point with band energies (12 atoms, 60 k-points, bands at 4 k-points): 47 s on 32 vCPUs (AMD EPYC).", "HSE06 single point with band energies, 2 runs (12 atoms, bands at 4 k-points): 29 s (10 k-points) and 40 s (24 k-points) on 16 vCPUs (AMD EPYC).", "HSE06+SOC single point with band energies, 3 runs (12 atoms, 24 k-points): from 9.5 min (bands at 3 k-points) to 18 min (bands at 10 k-points) on 16 vCPUs (AMD EPYC), summing to 42 min.", "Together these used 12 vCPU-hours."]}}